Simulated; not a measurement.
{"formula": "Sr12MgAu5", "space_group": "Immm", "property": "Bader charges", "method": {"name": "r²SCAN, with Bader's analysis of the density", "program": "our DFT code", "known_error": "In our tests on over 100 crystals, our DFT code's and VASP's mean charges of an element differed by 0.01 e in the median, and by about 0.3 e at most, in perchlorates, where our DFT code's match a calculation with all the electrons."}, "notes": ["Sites are numbered by element in the order of the structure's list, and are given only where an element's atoms differ by 0.05 e or more.", "A Bader charge is not an oxidation state: in a salt it's usually smaller, and in an alloy it also counts how the atoms share the space.", "Our own script averages the atoms' charges, and gives any maximum of the density on a bond between two like atoms of a non-metal or metalloid to those atoms.", "The values leave out spin–orbit coupling.", "The remaining notes are on the crystal's structure and ground state.", "r²SCAN can give a metal moments that are too large, or that the real one lacks, and can choose the wrong order."], "caution": "Some of these results are doubtful; see the notes after them.", "structure": {"cell": {"a": 10.397, "b": 11.111, "c": 11.772}, "sites": [["Sr", "8l", 0, 0.1837, 0.2756], ["Sr", "8m", 0.3154, 0, 0.1635], ["Sr", "8n", 0.2133, 0.3262, 0], ["Mg", "2a", 0, 0, 0], ["Au", "2c", 0.5, 0.5, 0], ["Au", "4h", 0, 0.3376, 0.5], ["Au", "4j", 0.5, 0, 0.3745]], "relaxed_in": "r²SCAN", "starting_structure": "a calculated one from the Alexandria database"}, "values": {"mean_charges_e": null}, "ground_state": {"method": "r²SCAN", "program": "our DFT code", "energy_above_hull_meV_per_atom": 44, "magnetic_order": "ferromagnetic", "kind_of_order_is_decided_in_this_method": false}, "notes_on_the_results": {"notes": ["A run for this analysis departs from the ground state's: a moment differs by 0.84 μB. So one of the two isn't converged, or they are in different states. For that reason its figures, which follow, don't count as the crystal's values.", "Bader charges, in e, as each element's mean: Sr +1.01, Mg −2.19 and Au −1.98.", "Where an element's atoms differ, their charges by site are: Sr1 +0.77, Sr2 +1.08, Sr3 +1.16, Au1 −2.09, Au2 −2.01 and Au3 −1.88.", "The atoms' regions have mean volumes, in Å³, of: Sr 29.9, Mg 75.0 and Au 49.2.", "The remaining notes are on the crystal's structure and ground state.", "The magnetic order is undecided, since no order with opposed spins was tried."]}, "run_times": {"this_property": ["Our DFT code, r²SCAN single point with Bader charges, 2 runs (18 atoms, 5×5×5 k-mesh, spin-polarised): 5.0 to 8.1 min each on 16 vCPUs (AMD EPYC)."]}}